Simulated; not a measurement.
{"material": "amorphous Ga₅₀Ta₅₀ oxide", "family": "optical oxide films and glasses", "design": {"base": "Ta", "second": "Ga", "second_percent": 50, "third": null, "third_percent": 0, "fourth": null, "fourth_percent": 0}, "nominal_atomic_percent": {"Ga": 16.67, "O": 66.67, "Ta": 16.67}, "method": "One cell of this glass, which learned potentials quenched from the melt and DFT then relaxed. One cell's values scatter about the glass's. Springs kept the hot anions from pairing. So fast a quench leaves more disorder than a real glass has, and the composition may really crystallise or unmix. VASP then calculated the cells in r²SCAN+rVV10 at one k-point, without spin. A cell counts as relaxed if no force is over 0.15 eV/Å. A learned potential proposes how the ions follow a strain or a field, and directions in which it slides are pinned. That can leave one cell's modulus a fifth too high. The moduli are Voigt's averages, an upper bound. Neighbours are counted within 1.32 times the cation's usual distance to its three nearest anions, and their means are over the cations. The mean bond length averages each kind of bond's median. The formation energy is from the elements' crystals and molecules, whose runs had their own cutoff and k-meshes, with no correction. The electrons' responses are plain r²SCAN's. The spectrum is of independent electrons on a finer mesh, with the empty bands raised by HSE06's shift. Tauc's line is fitted where α is 30,000 to 200,000 per cm, and no gap is given where it ends well below the cells' lowest transitions. The index is at 633 nm, from ε∞ in a finite field, with that spectrum's dispersion.", "check_against_measurements": {"summary": "Against measurements on dense films and bulk glasses of oxides and oxynitrides, this method's mean error, and its root-mean-square error in a change, were: density 1% low and 5% (45 cases); Young's modulus 18% low and 21% (29 cases); index 1% high and 3% (34 cases); dielectric constant κ 3% low and 37% (76 cases); Tauc gap 13% low and 23% (31 cases, and 1 with no value). Over amorphous materials of all sorts, they were 1% high and 2% for 50 bond lengths, and 1% high and 13% for 53 coordination numbers. No formation energy or thermal conductivity was compared.", "properties": {"density": {"bar": "met", "least_change_taken_as_resolved": "12%"}, "Young's modulus": {"bar": "missed, with an error in a change of 21% (23% among films), against a bar of 11% and 64% for predicting no change", "least_change_taken_as_resolved": "26%"}, "refractive index": {"bar": "missed, with an error in a change of 4.1% among films, against a bar of 3.5% and 19% for predicting no change", "least_change_taken_as_resolved": "7%"}, "dielectric constant κ": {"bar": "missed, with an error in a change of 37% (45% among films), against a bar of 15% and 90% for predicting no change", "least_change_taken_as_resolved": "57%"}, "Tauc gap": {"bar": "missed, with an error in a change of 23%, against a bar of 9% and 39% for predicting no change", "least_change_taken_as_resolved": "26%"}, "mean bond length": {"bar": "missed, with an error in a change of 2.7% among films, against a bar of 2% and 22% for predicting no change", "least_change_taken_as_resolved": "4%"}, "mean coordination number": {"bar": "missed, with an error in a change of 13% (15% among films), against a bar of 10% and 69% for predicting no change", "least_change_taken_as_resolved": "17%"}}}, "atoms_in_the_cell": {"Ga": 17, "O": 68, "Ta": 17}, "density_g_per_cm3": 6.365, "youngs_modulus_gpa": 79.65, "mean_coordination": 5.0, "mean_bond_length_angstrom": 1.935, "formation_energy_ev_per_atom": -2.582, "static_dielectric_constant": 11.981, "refractive_index": 1.958, "tauc_gap_ev": 4.805, "bulk_modulus_gpa": 65.095, "shear_modulus_gpa": 30.727, "electronic_dielectric_constant": 3.707, "hse06_gap_between_levels_at_gamma_ev": 4.671, "failures": [], "structure_from_the_learned_potential": {"cubic_cell_side_angstrom": 11.253, "positions_angstrom": {"Ga": [[2.615, 3.649, 2.328], [1.194, 7.939, 9.476], [7.192, 3.198, 3.468], [10.974, 5.952, 7.352], [10.924, 0.338, 2.089], [8.607, 7.428, 5.712], [2.636, 8.73, 5.142], [0.965, 8.758, 1.169], [4.051, 8.576, 2.301], [9.221, 0.246, 8.29], [3.858, 8.09, 10.864], [7.805, 5.369, 7.821], [4.383, 1.852, 5.797], [7.483, 2.439, 6.668], [8.381, 9.886, 0.046], [5.738, 0.791, 3.338], [0.921, 2.5, 4.657]], "O": [[10.91, 3.482, 3.774], [10.452, 7.742, 5.444], [1.196, 10.562, 1.767], [3.138, 9.584, 3.557], [0.244, 7.758, 7.864], [1.366, 6.139, 10.004], [4.516, 10.976, 9.848], [4.526, 5.41, 4.828], [7.448, 8.424, 10.476], [8.349, 10.338, 9.359], [8.346, 2.41, 10.716], [2.232, 3.815, 4.151], [6.899, 1.75, 2.236], [6.838, 10.902, 4.309], [10.497, 4.048, 11.092], [6.728, 7.367, 5.8], [5.157, 4.19, 9.293], [8.26, 5.104, 9.708], [4.496, 0.113, 2.188], [4.952, 1.959, 0.106], [9.189, 6.004, 6.832], [8.718, 8.772, 7.204], [7.024, 4.953, 3.694], [0.922, 5.133, 6.293], [2.386, 6.967, 4.827], [10.141, 5.727, 2.165], [10.551, 1.998, 1.327], [9.24, 0.563, 3.038], [10.891, 4.623, 8.737], [4.756, 9.386, 0.708], [5.482, 2.293, 4.315], [6.981, 6.878, 8.685], [6.433, 4.661, 0.288], [0.246, 8.734, 10.772], [6.399, 4.983, 6.731], [9.714, 10.327, 5.32], [10.883, 10.835, 7.801], [8.424, 3.493, 7.81], [0.779, 1.997, 6.415], [9.609, 11.218, 0.558], [2.94, 8.656, 9.406], [3.502, 8.982, 6.703], [1.157, 9.696, 5.637], [8.228, 0.72, 6.815], [8.658, 3.334, 2.085], [3.526, 5.689, 7.256], [2.986, 4.106, 10.642], [8.471, 9.082, 1.663], [2.573, 1.838, 1.987], [8.311, 7.328, 3.864], [10.992, 8.235, 2.403], [4.453, 0.302, 6.842], [7.039, 0.024, 0.346], [0.729, 0.882, 3.69], [5.736, 2.518, 7.061], [3.452, 3.34, 6.456], [2.693, 7.938, 1.143], [1.298, 2.683, 9.292], [8.133, 2.329, 4.897], [5.285, 7.538, 3.091], [5.146, 6.82, 10.858], [5.75, 9.478, 8.133], [4.201, 4.264, 1.751], [10.163, 1.755, 8.873], [2.212, 0.093, 8.287], [1.179, 4.22, 1.255], [8.11, 6.626, 0.923], [3.156, 0.979, 4.623]], "Ta": [[9.257, 7.514, 2.286], [10.878, 9.206, 6.466], [2.642, 5.274, 5.567], [4.773, 3.817, 0.012], [8.492, 0.332, 4.755], [7.362, 8.764, 8.54], [6.991, 6.342, 10.76], [1.142, 4.367, 10.398], [6.025, 6.374, 4.362], [9.437, 3.55, 9.53], [5.174, 0.042, 0.259], [10.532, 3.95, 2.032], [3.89, 10.269, 7.975], [2.523, 0.313, 3.038], [0.807, 1.296, 8.107], [4.836, 4.308, 7.488], [8.555, 1.558, 1.113]]}}, "structure_relaxed_by_dft": {"cubic_cell_side_angstrom": 11.175, "positions_angstrom": {"Ga": [[2.637, 3.65, 2.295], [1.23, 7.915, 9.385], [7.1, 3.216, 3.412], [10.915, 5.916, 7.331], [10.811, 0.277, 2.012], [8.599, 7.426, 5.696], [2.632, 8.656, 5.098], [0.987, 8.676, 1.129], [4.082, 8.537, 2.304], [9.122, 0.196, 8.236], [3.887, 7.972, 10.81], [7.733, 5.313, 7.751], [4.255, 1.864, 5.751], [7.38, 2.412, 6.625], [8.287, 9.775, 0.041], [5.683, 0.774, 3.309], [1.098, 2.305, 4.646]], "O": [[10.978, 3.286, 3.726], [10.427, 7.704, 5.347], [1.255, 10.497, 1.646], [3.17, 9.588, 3.554], [0.298, 7.714, 7.775], [1.37, 6.151, 9.985], [4.509, 10.908, 9.741], [4.507, 5.423, 4.875], [7.335, 8.318, 10.378], [8.229, 10.226, 9.302], [8.261, 2.412, 10.629], [2.267, 3.842, 4.104], [6.791, 1.772, 2.192], [6.748, 10.789, 4.282], [10.405, 4.062, 11.048], [6.718, 7.45, 5.92], [5.241, 4.267, 9.182], [8.273, 5.11, 9.619], [4.411, 0.148, 2.146], [4.922, 1.999, 0.053], [9.14, 5.985, 6.811], [8.757, 8.726, 7.199], [6.961, 4.967, 3.682], [0.88, 5.114, 6.212], [2.332, 6.927, 4.671], [10.106, 5.666, 2.359], [10.469, 1.973, 1.276], [9.093, 0.554, 2.966], [10.875, 4.578, 8.69], [4.784, 9.312, 0.695], [5.333, 2.278, 4.262], [6.835, 6.771, 8.633], [6.524, 4.571, 0.326], [0.243, 8.714, 10.66], [6.387, 4.969, 6.546], [9.658, 10.266, 5.265], [10.801, 10.718, 7.778], [8.332, 3.461, 7.778], [0.745, 1.968, 6.434], [9.546, 11.103, 0.525], [2.992, 8.594, 9.347], [3.466, 8.808, 6.692], [1.202, 9.701, 5.588], [8.128, 0.689, 6.764], [8.607, 3.299, 2.105], [3.461, 5.706, 7.223], [3.013, 4.117, 10.495], [8.358, 8.991, 1.68], [2.486, 1.841, 1.95], [8.175, 7.287, 3.881], [10.912, 8.232, 2.377], [4.33, 0.245, 6.663], [7.0, 0.046, 0.361], [0.616, 0.695, 3.628], [5.623, 2.516, 7.012], [3.36, 3.366, 6.442], [2.709, 7.865, 1.169], [1.257, 2.613, 9.337], [8.011, 2.304, 4.845], [5.271, 7.534, 3.206], [5.095, 6.609, 10.878], [5.722, 9.448, 8.019], [4.226, 4.272, 1.732], [10.063, 1.707, 8.825], [2.19, 0.023, 8.278], [1.196, 4.223, 1.23], [8.221, 6.552, 0.868], [2.816, 1.176, 4.618]], "Ta": [[9.198, 7.442, 2.32], [10.846, 9.166, 6.401], [2.589, 5.257, 5.489], [4.8, 3.874, 11.159], [8.404, 0.322, 4.707], [7.29, 8.645, 8.417], [7.002, 6.262, 10.688], [1.152, 4.364, 10.345], [6.039, 6.383, 4.472], [9.395, 3.502, 9.48], [5.126, 0.087, 0.236], [10.492, 3.887, 2.062], [3.856, 10.166, 7.899], [2.441, 0.285, 2.97], [0.794, 1.253, 8.112], [4.798, 4.358, 7.391], [8.468, 1.535, 1.104]]}}, "run_times": ["melt and quench on the learned potential PET-MAD-S 1.6 (with VASP's single points, to correct its pressure), 6 runs (102 atoms): 1,919 to 5,560 s each on 16 vCPUs (AMD EPYC, Intel Xeon).", "r²SCAN+rVV10 relaxation in VASP, 6 runs (102 atoms): 874 to 6,448 s each on 16 vCPUs (AMD EPYC).", "r²SCAN response to a field in VASP, 4 runs (102 atoms): 1,883 to 3,281 s each on 16 vCPUs (AMD EPYC, Intel Xeon).", "r²SCAN+rVV10 force constants in VASP, 4 runs (102 atoms): 1,304 to 1,575 s each on 16 vCPUs (AMD EPYC).", "r²SCAN+rVV10 elastic constants in VASP, 6 runs (102 atoms): 1,629 to 7,271 s each on 16 vCPUs (AMD EPYC, Intel Xeon).", "HSE06 levels in VASP, 4 runs (102 atoms): 290 to 592 s each on 16 vCPUs (AMD EPYC, Intel Xeon).", "r²SCAN optical spectrum in VASP, 4 runs (102 atoms): 1,300 to 3,139 s each on 16 vCPUs (AMD EPYC)."]}